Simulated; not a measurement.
{"formula": "La3Ga11", "space_group": "Immm", "property": "electric field gradients and quadrupole couplings", "method": {"name": "r²SCAN", "program": "dft", "known_error": "In our tests on 74 crystals, 83 quadrupole couplings of various elements lay typically 10% from the measured ones, and within 25% four times in five, though small ones can be far off."}, "notes": ["The gradients are for atoms at rest. Vzz is the tensor's principal value of largest size. A coupling is the size of eQVzz/h, for the isotope's tabulated quadrupole moment Q (Stone, IAEA, INDC(NDS)-0833, 2021). A site's number counts its element's sites in the structure's order."], "caution": "Some of these results are doubtful; see the notes after them.", "structure": {"cell": {"a": 4.401, "b": 9.99, "c": 13.104}, "sites": [["La", "2a", 0, 0, 0], ["La", "4i", 0, 0, 0.3239], ["Ga", "2d", 0.5, 0, 0.5], ["Ga", "4h", 0, 0.2215, 0.5], ["Ga", "8l", 0, 0.2675, 0.1471], ["Ga", "8l", 0, 0.3713, 0.3349]], "relaxed_in": "r²SCAN", "starting_structure": "a calculated one from the Alexandria database"}, "values": {"sites": {"La1": {"Vzz_1e21_V_per_m2": -1.67, "asymmetry": 0.82, "isotope": "139La", "quadrupole_coupling_size_MHz": 8.3, "highest_NQR_line_MHz": 1.65}, "La2": {"Vzz_1e21_V_per_m2": 4.19, "asymmetry": 0.19, "isotope": "139La", "quadrupole_coupling_size_MHz": 20.9, "highest_NQR_line_MHz": 4.46}, "Ga1": {"Vzz_1e21_V_per_m2": 6.78, "asymmetry": 0.52, "Vzz_axis": "along b", "isotope": "69Ga", "quadrupole_coupling_size_MHz": 28.1, "highest_NQR_line_MHz": 14.6}, "Ga2": {"Vzz_1e21_V_per_m2": -5.83, "asymmetry": 0.59, "Vzz_axis": "along b", "isotope": "69Ga", "quadrupole_coupling_size_MHz": 24.1, "highest_NQR_line_MHz": 12.7}, "Ga3": {"Vzz_1e21_V_per_m2": -5.18, "asymmetry": 0.7, "Vzz_axis": "at 59° to its shortest bond (to Ga)", "isotope": "69Ga", "quadrupole_coupling_size_MHz": 21.4, "highest_NQR_line_MHz": 11.5}, "Ga4": {"Vzz_1e21_V_per_m2": 2.14, "asymmetry": 0.57, "Vzz_axis": "at 16° to its shortest bond (to Ga)", "isotope": "69Ga", "quadrupole_coupling_size_MHz": 8.84, "highest_NQR_line_MHz": 4.66}}}, "ground_state": {"method": "r²SCAN", "program": "dft", "energy_above_hull_meV_per_atom": 32, "magnetic_order": "none"}, "notes_on_the_results": {"notes": ["By Löwdin's projections, Ga1's p orbital along the axis of Vzz holds 0.50 electrons, and the two across it 0.65 each on average; Ga2's p orbital along the axis of Vzz holds 0.75 electrons, and the two across it 0.62 each on average; Ga3's p orbital along the axis of Vzz holds 0.75 electrons, and the two across it 0.63 each on average. These counts move charge from anions to cations, so they compare only between sites with like neighbours, and to about 0.03 electron. In our tests an imbalance of under 0.2 electron followed the gradient poorly.", "At La1 and La2, a coarser mesh of k-points may change the gradient by up to a quarter, or by 0.04 × 10²¹ V/m² where it is small.", "Where the asymmetry is near 1, Vzz's sign and axis say little."]}, "run_times": {"this_property": ["r²SCAN single point with electric field gradients, 2 runs (14 atoms): 14 s (324 k-points) and 23 s (675 k-points) on 16 vCPUs (AMD EPYC).", "r²SCAN single point (14 atoms, 324 k-points): 18 s on 16 vCPUs (AMD EPYC).", "Together these used 15 vCPU-minutes."]}}